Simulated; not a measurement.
{"formula": "RuIr3", "space_group": "I4/mmm", "property": "plasma frequency and Fermi velocity", "method": {"name": "r²SCAN", "program": "The DFT code and BoltzTraP2 26.3.1", "known_error": "In our tests on 28 metals, its plasma frequencies missed the measured ones by 13% in the median and were mostly too high, most of all in the magnets Fe and FeSn, at 1.7 and 2.6 times the measured."}, "notes": ["BoltzTraP2 interpolated the bands from 6112 irreducible k-points. The sums over the Fermi surface are at 300 K, without spin–orbit coupling. The plasma frequency is Drude's, unscreened. All electrons are taken to have one mean free path λ, which isn't calculated. Correlations that make electrons heavier are left out."], "structure": {"cell": {"a": 3.826, "c": 7.658}, "sites": [["Ru", "2a", 0, 0, 0], ["Ir", "2b", 0, 0, 0.5], ["Ir", "4d", 0, 0.5, 0.25]], "relaxed_in": "r²SCAN", "starting_structure": "a calculated one from the Materials Project"}, "values": {"plasma_frequency_eV": 9.96, "rms_fermi_velocity_1e5_m_per_s": 7.91, "resistivity_times_mean_free_path_1e-16_ohm_m2": 4.09, "lowest_plasma_frequency_eV": 9.84, "highest_plasma_frequency_eV": 10.02, "resistivity_times_mean_free_path_along_best_axis_1e-16_ohm_m2": 4.03, "resistivity_times_mean_free_path_along_worst_axis_1e-16_ohm_m2": 4.23}, "ground_state": {"method": "r²SCAN", "program": "dft", "energy_above_hull_meV_per_atom": 4, "magnetic_order": "none"}, "notes_on_the_results": {"notes": ["The plasma frequency is 10.02 eV in the ab plane and 9.84 along c, with a root mean square of 9.96. On their own k-mesh, these sums have 0.85 states per eV and atom at the Fermi level.", "The resistivity times λ is 4.03 × 10⁻¹⁶ Ω m² in the ab plane and 4.23 along c, with a harmonic mean of 4.09."]}, "run_times": {"this_property": ["r²SCAN single point with band energies, 7 runs (4 atoms, 800 k-points): from 7 s (bands at 320 k-points) to 14 s (bands at 851 k-points) on 4 vCPUs (AMD EPYC), summing to 74 s.", "r²SCAN single point with band energies, 4 runs (4 atoms, 800 k-points): from 11 s (bands at 2,038 k-points) to 14 s (bands at 2,041 k-points) on 16 vCPUs (AMD EPYC), summing to 49 s.", "BoltzTraP2, band interpolation and Boltzmann transport, 4 runs (4 atoms, 7 bands): from 15 s (301 irreducible k-points) to 32 s (2,041 irreducible k-points) on 4 vCPUs (Intel Xeon), summing to 80 s.", "BoltzTraP2, band interpolation and Boltzmann transport (4 atoms, 7 bands, 6,112 irreducible k-points): 2.7 min on 32 vCPUs (Intel Xeon).", "Together these used 1.8 vCPU-hours."]}}